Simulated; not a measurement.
{"series": "added X (18.2 per nm², or 1 for each (1×1) cell of the unreconstructed face), on bare Cu(111)", "what_changes": "the halogen X", "about": "These values are gathered from the members' own records, and the series may have further members that aren't given here. A pair of members is compared in the methods that have both. The methods disagree on it if two put it in opposite orders, each by more than any stated margin, and it's otherwise too close to tell if one is within that margin. Signs are counted likewise. A percentage is null where the mean size is within the margin. Agreement between methods doesn't show that they're right.", "quantities": [{"quantity": "the mean energy of 1/2 X₂(g) → X(surface), in eV", "methods_and_checks": ["r²SCAN+rVV10, on the lowest structures that a search on learned potentials and DFT's relaxations found. A mean or a change counts from the starting surface. RPBE and rev-vdW-DF2 are single points on the r²SCAN+rVV10 structures and lattice, and of those only rev-vdW-DF2 has dispersion. The cell keeps the untreated lattice, so a modified layer can be strained. Energies have no zero-point, thermal or spin–orbit terms, and none is a barrier. Against measurements, r²SCAN+rVV10 overbound atoms on metals by a mean 12% of their bonds (28% for halogens), where RPBE erred by 5%, and its shifts of levels were off by 38%. Both missed our marks."], "members": [{"member": "F", "note": "Back bonds broken in the cell: 24. Added atoms that lie beneath a neighbour: 7. Atoms other than H, N, O, S and halogens that lie over 1.2 Å from the starting places that they best match: 3 Cu (up to 2.9 Å; 3 lifted by over 1.5 Å, and at most 2.7).", "r²SCAN+rVV10": -2.89, "RPBE": -2.23, "rev-vdW-DF2": -2.52}, {"member": "Cl", "note": "Back bonds broken in the cell: 38. Added atoms that lie beneath a neighbour: 4. Atoms other than H, N, O, S and halogens that lie over 1.2 Å from the starting places that they best match: 6 Cu (up to 4.8 Å; 5 lifted by over 1.5 Å, and at most 4.6). New bonds among the surface's own atoms: 3 Cu–Cu. Its own record lists a doubt.", "r²SCAN+rVV10": -1.53, "RPBE": -0.92, "rev-vdW-DF2": -1.3}, {"member": "Br", "note": "Back bonds broken in the cell: 38. Added atoms that lie beneath a neighbour: 4. Atoms other than H, N, O, S and halogens that lie over 1.2 Å from the starting places that they best match: 6 Cu (up to 5.3 Å; 5 lifted by over 1.5 Å, and at most 5.1). New bonds among the surface's own atoms: 3 Cu–Cu. Its own record lists a doubt.", "r²SCAN+rVV10": -1.2, "RPBE": -0.55, "rev-vdW-DF2": -1.0}], "agreement": {"margin": 0.03, "all methods": {"on_each_member's_sign": {"agree": 3, "disagree": 0}, "on_each_pair's_order": {"agree": 3, "disagree": 0}}, "RPBE against r²SCAN+rVV10": {"on_each_member's_sign": {"agree": 3, "disagree": 0}, "on_each_pair's_order": {"agree": 3, "disagree": 0}, "mean_difference": 0.64, "mean_absolute_difference_as_percent_of_the_mean_size": 34.2, "mean_absolute_difference_in_changes_between_members_as_percent_of_their_mean_size": 3.0}, "rev-vdW-DF2 against r²SCAN+rVV10": {"on_each_member's_sign": {"agree": 3, "disagree": 0}, "on_each_pair's_order": {"agree": 3, "disagree": 0}, "mean_difference": 0.267, "mean_absolute_difference_as_percent_of_the_mean_size": 14.2, "mean_absolute_difference_in_changes_between_members_as_percent_of_their_mean_size": 10.1}}}, {"quantity": "the change of the work function, in eV", "methods_and_checks": ["r²SCAN+rVV10, on the lowest structures that a search on learned potentials and DFT's relaxations found. A mean or a change counts from the starting surface. RPBE and rev-vdW-DF2 are single points on the r²SCAN+rVV10 structures and lattice, and of those only rev-vdW-DF2 has dispersion. The cell keeps the untreated lattice, so a modified layer can be strained. Energies have no zero-point, thermal or spin–orbit terms, and none is a barrier. Against measurements, r²SCAN+rVV10 overbound atoms on metals by a mean 12% of their bonds (28% for halogens), where RPBE erred by 5%, and its shifts of levels were off by 38%. Both missed our marks. A rebuilt layer's shift of levels depends on the structure that its search ended in, which all the methods share. In 76 such layers a second search moved it by a mean 22% (0.24 eV) in r²SCAN+rVV10, and by up to 2 eV, with a change of sign. It moved 78 plain overlayers' shifts by a mean 4%, and seven of those by 0.05 to 0.5 eV."], "members": [{"member": "F", "r²SCAN+rVV10": 1.51, "RPBE": 1.72, "rev-vdW-DF2": 1.8}, {"member": "Cl", "note": "Its own record lists a doubt.", "r²SCAN+rVV10": 1.0, "RPBE": 1.02, "rev-vdW-DF2": 0.96}, {"member": "Br", "note": "Its own record lists a doubt.", "r²SCAN+rVV10": 0.84, "RPBE": 0.8, "rev-vdW-DF2": 0.73}], "agreement": {"margin": 0.03, "all methods": {"on_each_member's_sign": {"agree": 3, "disagree": 0}, "on_each_pair's_order": {"agree": 3, "disagree": 0}}, "RPBE against r²SCAN+rVV10": {"on_each_member's_sign": {"agree": 3, "disagree": 0}, "on_each_pair's_order": {"agree": 3, "disagree": 0}, "mean_difference": 0.0633, "mean_absolute_difference_as_percent_of_the_mean_size": 8.1, "mean_absolute_difference_in_changes_between_members_as_percent_of_their_mean_size": 37.3}, "rev-vdW-DF2 against r²SCAN+rVV10": {"on_each_member's_sign": {"agree": 3, "disagree": 0}, "on_each_pair's_order": {"agree": 3, "disagree": 0}, "mean_difference": 0.0467, "mean_absolute_difference_as_percent_of_the_mean_size": 13.1, "mean_absolute_difference_in_changes_between_members_as_percent_of_their_mean_size": 59.7}}}, {"quantity": "the energy to take off Cu(g), in eV", "methods_and_checks": ["r²SCAN+rVV10. Each value is one local removal from the lowest structure that a search found, with ligands from within 5 Å. What stays behind was only relaxed, so a value is an upper bound, and can jump by several eV between members with the atom that was within reach and how well its hole heals. All the methods share those structures, so their agreement doesn't make such a jump a trend in etching. None has been checked against a measurement. RPBE and rev-vdW-DF2 are single points on the r²SCAN+rVV10 structures and lattice, and of those only rev-vdW-DF2 has dispersion. The cell keeps the untreated lattice, so a modified layer can be strained. Energies have no zero-point, thermal or spin–orbit terms, and none is a barrier."], "members": [{"member": "F", "note": "Bonds cut: 7 Cu–Cu and 3 Cu–F.", "r²SCAN+rVV10": 4.08, "RPBE": 2.79, "rev-vdW-DF2": 3.45}, {"member": "Cl", "note": "Bonds cut: 2 Cu–Cu and 2 Cu–Cl. Its own record lists a doubt.", "r²SCAN+rVV10": 3.98, "RPBE": 2.9, "rev-vdW-DF2": 3.57}, {"member": "Br", "note": "Bonds cut: 2 Cu–Cu and 2 Cu–Br. Its own record lists a doubt.", "r²SCAN+rVV10": 3.96, "RPBE": 2.82, "rev-vdW-DF2": 3.49}], "agreement": {"margin": 0.03, "all methods": {"on_each_member's_sign": {"agree": 3, "disagree": 0}, "on_each_pair's_order": {"agree": 0, "disagree": 2, "too_close_to_tell": 1}}, "RPBE against r²SCAN+rVV10": {"on_each_member's_sign": {"agree": 3, "disagree": 0}, "on_each_pair's_order": {"agree": 0, "disagree": 1, "too_close_to_tell": 2}, "mean_difference": -1.17, "mean_absolute_difference_as_percent_of_the_mean_size": 29.2, "mean_absolute_difference_in_changes_between_members_as_percent_of_their_mean_size": 175.0}, "rev-vdW-DF2 against r²SCAN+rVV10": {"on_each_member's_sign": {"agree": 3, "disagree": 0}, "on_each_pair's_order": {"agree": 0, "disagree": 2, "too_close_to_tell": 1}, "mean_difference": -0.503, "mean_absolute_difference_as_percent_of_the_mean_size": 12.6, "mean_absolute_difference_in_changes_between_members_as_percent_of_their_mean_size": 183.3}}}, {"quantity": "the energy to take off CuX(g), in eV", "methods_and_checks": ["r²SCAN+rVV10. Each value is one local removal from the lowest structure that a search found, with ligands from within 5 Å. What stays behind was only relaxed, so a value is an upper bound, and can jump by several eV between members with the atom that was within reach and how well its hole heals. All the methods share those structures, so their agreement doesn't make such a jump a trend in etching. None has been checked against a measurement. RPBE and rev-vdW-DF2 are single points on the r²SCAN+rVV10 structures and lattice, and of those only rev-vdW-DF2 has dispersion. The cell keeps the untreated lattice, so a modified layer can be strained. Energies have no zero-point, thermal or spin–orbit terms, and none is a barrier."], "members": [{"member": "F", "note": "Bonds cut: 7 Cu–Cu and 4 Cu–F. It had 1 of its 1 ligand already.", "r²SCAN+rVV10": 3.72, "RPBE": 1.7, "rev-vdW-DF2": 2.85}, {"member": "Cl", "note": "Bonds cut: 1 Cu–Cu and 3 Cu–Cl. It had 1 of its 1 ligand already. Its own record lists a doubt.", "r²SCAN+rVV10": 2.69, "RPBE": 1.32, "rev-vdW-DF2": 2.26}, {"member": "Br", "note": "Bonds cut: 5 Cu–Br. It had 1 of its 1 ligand already. Its own record lists a doubt.", "r²SCAN+rVV10": 2.31, "RPBE": 0.47, "rev-vdW-DF2": 1.85}], "agreement": {"margin": 0.03, "all methods": {"on_each_member's_sign": {"agree": 3, "disagree": 0}, "on_each_pair's_order": {"agree": 3, "disagree": 0}}, "RPBE against r²SCAN+rVV10": {"on_each_member's_sign": {"agree": 3, "disagree": 0}, "on_each_pair's_order": {"agree": 3, "disagree": 0}, "mean_difference": -1.74, "mean_absolute_difference_as_percent_of_the_mean_size": 60.0, "mean_absolute_difference_in_changes_between_members_as_percent_of_their_mean_size": 46.1}, "rev-vdW-DF2 against r²SCAN+rVV10": {"on_each_member's_sign": {"agree": 3, "disagree": 0}, "on_each_pair's_order": {"agree": 3, "disagree": 0}, "mean_difference": -0.587, "mean_absolute_difference_as_percent_of_the_mean_size": 20.2, "mean_absolute_difference_in_changes_between_members_as_percent_of_their_mean_size": 31.2}}}, {"quantity": "the energy to take off CuX₂(g), in eV", "methods_and_checks": ["r²SCAN+rVV10. Each value is one local removal from the lowest structure that a search found, with ligands from within 5 Å. What stays behind was only relaxed, so a value is an upper bound, and can jump by several eV between members with the atom that was within reach and how well its hole heals. All the methods share those structures, so their agreement doesn't make such a jump a trend in etching. None has been checked against a measurement. RPBE and rev-vdW-DF2 are single points on the r²SCAN+rVV10 structures and lattice, and of those only rev-vdW-DF2 has dispersion. The cell keeps the untreated lattice, so a modified layer can be strained. Energies have no zero-point, thermal or spin–orbit terms, and none is a barrier."], "members": [{"member": "F", "note": "Bonds cut: 5 Cu–F. It had 2 of its 2 ligands already.", "r²SCAN+rVV10": 3.51, "RPBE": 1.83, "rev-vdW-DF2": 2.62}, {"member": "Cl", "note": "Bonds cut: 2 Cu–Cu and 2 Cu–Cl. It had 2 of its 2 ligands already. Its own record lists a doubt.", "r²SCAN+rVV10": 2.35, "RPBE": 0.17, "rev-vdW-DF2": 1.87}, {"member": "Br", "note": "Bonds cut: 3 Cu–Cu and 6 Cu–Br. It had 2 of its 2 ligands already. Its own record lists a doubt.", "r²SCAN+rVV10": 1.7, "RPBE": -0.13, "rev-vdW-DF2": 1.34}], "agreement": {"margin": 0.03, "all methods": {"on_each_member's_sign": {"agree": 2, "disagree": 1}, "on_each_pair's_order": {"agree": 3, "disagree": 0}}, "RPBE against r²SCAN+rVV10": {"on_each_member's_sign": {"agree": 2, "disagree": 1}, "on_each_pair's_order": {"agree": 3, "disagree": 0}, "mean_difference": -1.9, "mean_absolute_difference_as_percent_of_the_mean_size": 75.3, "mean_absolute_difference_in_changes_between_members_as_percent_of_their_mean_size": 27.6}, "rev-vdW-DF2 against r²SCAN+rVV10": {"on_each_member's_sign": {"agree": 3, "disagree": 0}, "on_each_pair's_order": {"agree": 3, "disagree": 0}, "mean_difference": -0.577, "mean_absolute_difference_as_percent_of_the_mean_size": 22.9, "mean_absolute_difference_in_changes_between_members_as_percent_of_their_mean_size": 29.3}}}]}